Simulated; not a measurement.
{"formula": "AlAs", "space_group": "F-43m", "property": "a dopant's or impurity's charge states, levels and formation energy", "of": {"defect": "interstitial Ru"}, "series": ["Guests between the atoms in AlAs (F-43m)", "Ru between the atoms in different crystals"], "results": {"r²SCAN": {"method": {"name": "r²SCAN supercell at one k-point, searched from several starting structures in PBEsol, corrected for its size, and set against HSE06's band edges, with the energies of the states that are stable or nearly so from a larger supercell of 128 atoms", "program": "VASP 6.6.1 for the supercells and the alignment of the band edges, and our DFT code for the host's permittivities, gap in HSE06 and competing phases, with our own scripts for the search, the relaxations and the size correction", "known_error": "As it's run here, against 10 measured levels of interstitials (all in Si or Ge), this method was 0.08 eV off on average, or 7% of the gap (18% at worst), where guessing mid-gap is 27% off. Any that it didn't find in the gap (2) count as at its edge. That passed our mark. As it's run here, against 33 measured levels of 4d and 5d metals on a site (21 in Si or Ge), this method was 0.18 eV off on average, or 14% of the gap (35% at worst), and mostly too high, where guessing mid-gap is 26% off. Any that it didn't find in the gap (5) count as at its edge. That passed our mark. The tests of the method as it's run here weren't blind: the calculation, and our rules for which values count, were refined after results on those cases had been seen, though nothing was fitted to them. Formation energies were checked only for 8 interstitial 3d metals in Si, and were 0.43 eV (16%) from measured ones on average, and mostly too low.", "formation_energies": "They are VASP's, all lowered by 0.07 eV, which is our DFT code's difference from it on single points at a charge of 0, each with its own elements. That is because VASP's PAW files here are lighter."}, "values": {"host_band_gap_in_HSE06_eV": 2.09, "stable_charges": [2, 1, 0], "transition_levels": [{"charges": "+2/+1", "above_valence_band_eV": 0.6, "below_conduction_band_eV": 1.49}, {"charges": "+1/0", "above_valence_band_eV": 1.04, "below_conduction_band_eV": 1.05}], "formation_energy_with_fermi_level_at_valence_band_top_eV": {"+2": 1.21, "+1": 1.81, "0": 2.85, "-1": 5.18, "-2": 7.08}, "formation_energy_with_fermi_level_in_mid_gap_eV": 2.85, "growth_for_these_energies": {"favours_the_defect": "most", "chemical_potentials_from_elements_at_0_K_eV": {"Ru": -0.6}, "in_equilibrium_with": ["solid RuAs₂ from the Materials Project", "solid Ru₂Al₃ from the Materials Project"]}, "unpaired_electrons": {"+2": 0, "+1": 1, "0": 2}, "capture_of_a_carrier": {"charge_before": 1, "captures": "electron", "zero_phonon_line_eV": 1.05, "relaxation_energy_eV": 0.22, "mean_phonon_energy_meV": 32, "huang_rhys_factor": 7.0, "classical_barrier_to_nonradiative_capture_eV": 0.76, "emission_peak_if_radiative_eV": 0.83, "emission_width_at_300_K_eV": 0.27}}, "bader_charges": {"method": "Bader's partition of r²SCAN's density in our DFT code, on VASP's structures and spins, in units of e. They are usually much smaller than formal charges.", "by_the_cell's_charge": {"+2": {"guest": -0.37, "nearest_neighbours": [{"element": "Al", "count": 4, "mean_charge": 2.14, "in_the_perfect_crystal": 2.11}, {"element": "As", "count": 6, "mean_charge": -1.85, "in_the_perfect_crystal": -2.11}]}, "+1": {"guest": -0.54, "nearest_neighbours": [{"element": "Al", "count": 4, "mean_charge": 2.13, "in_the_perfect_crystal": 2.11}, {"element": "As", "count": 6, "mean_charge": -1.92, "in_the_perfect_crystal": -2.11}]}, "0": {"guest": -0.71, "nearest_neighbours": [{"element": "Al", "count": 4, "mean_charge": 2.12, "in_the_perfect_crystal": 2.11}, {"element": "As", "count": 6, "mean_charge": -1.99, "in_the_perfect_crystal": -2.11}]}}}, "second_code": {"method": "Our DFT code repeated the stable states in r²SCAN as single points on VASP's structures and spins, with its own PAW files and its own energies of the elements. It then searched each for a lower electronic state, with the spin free and the atoms held. The structures, the band edges, any change in a larger supercell and any hydrogen-like estimate are taken from the first calculation, so those aren't checked.", "levels_above_valence_band": {"(+2/+1)": {"VASP_eV": 0.6, "dft_eV": 0.57, "difference_as_percent_of_the_gap": -1.3}, "(+1/0)": {"VASP_eV": 1.04, "dft_eV": 1.01, "difference_as_percent_of_the_gap": -1.5}}, "formation_energy_from_the_elements_in_mid_gap": {"VASP_eV": 2.31, "dft_eV": 2.25, "difference_as_percent": -2.9}, "search_by_charge": {"+2": "It found no state more than 0.05 eV lower.", "+1": "It found no state more than 0.05 eV lower.", "0": "It found no state more than 0.05 eV lower."}}, "g0w0": {"method": "Our DFT code ran G₀W₀ from r²SCAN, without spin–orbit coupling, on the host's own cell, with a k-mesh of 4×4×4, and on the defect's closed shells, with the supercell's 54 sites and one k-point. A closed shell's quasiparticle gives the level with the atoms held, and our own code corrects that for the cell's size, taking its charge as a point. VASP's energy of the relaxation that follows is added where an electron leaves, and subtracted where one arrives. A level that takes several electrons at once is the mean of its steps. These levels weren't converged in the cell's size or checked against measurements, and a d or f level can depend strongly on the functional from which G₀W₀ starts.", "host's_gap_eV": 2.4, "levels": {"(+2/+1)": {"r²SCAN's_level_as_percent_of_HSE06's_gap": 29, "G₀W₀'s_level_above_its_valence_band_eV": 0.76, "as_percent_of_its_gap": 32, "steps": [{"from_charge": 2, "to_charge": 1, "G₀W₀'s_level_with_the_atoms_held_eV": 0.88, "r²SCAN's_relaxation_energy_eV": 0.21, "change_in_a_larger_supercell_eV": 0.09}]}}}}, "HSE06": {"method": {"name": "HSE06 supercell at one k-point, with the atoms relaxed from where r²SCAN left them after a search in PBEsol, and corrected for its size, with r²SCAN's changes of energy in a larger supercell of 128 atoms", "program": "Our DFT code, after the semilocal runs in VASP 6.6.1, with our own scripts for the search, the relaxations and the size correction", "known_error": "As it's run here, against 9 measured levels of interstitials (all in Si or Ge), this method was 0.13 eV off on average, or 12% of the gap (28% at worst), where guessing mid-gap is 26% off. Any that it didn't find in the gap (2) count as at its edge. That missed our pass mark, since it lacked over a fifth of the levels. It gave no value for 1 more. As it's run here, against 33 measured levels of 4d and 5d metals on a site (21 in Si or Ge), this method was 0.12 eV off on average, or 10% of the gap (32% at worst), and mostly too high, where guessing mid-gap is 26% off. Any that it didn't find in the gap (6) count as at its edge. That passed our mark. The tests of the method as it's run here weren't blind: the calculation, and our rules for which values count, were refined after results on those cases had been seen, though nothing was fitted to them."}, "values": {"host_band_gap_eV": 2.09, "stable_charges": [2, 1, 0], "transition_levels": [{"charges": "+2/+1", "above_valence_band_eV": 0.47, "below_conduction_band_eV": 1.62}, {"charges": "+1/0", "above_valence_band_eV": 0.98, "below_conduction_band_eV": 1.11}], "capture_of_a_carrier": {"charge_before": 1, "captures": "electron", "zero_phonon_line_eV": 1.11, "relaxation_energy_eV": 0.24, "mean_phonon_energy_meV": 29, "huang_rhys_factor": 8.2, "classical_barrier_to_nonradiative_capture_eV": 0.78, "emission_peak_if_radiative_eV": 0.87, "emission_width_at_300_K_eV": 0.28}}}, "DD-RSH-CAM": {"method": {"name": "DD-RSH-CAM supercell at one k-point, with the atoms relaxed from where r²SCAN left them after a search in PBEsol, and corrected for its size, with r²SCAN's changes of energy in a larger supercell of 128 atoms", "program": "Our DFT code, after the semilocal runs in VASP 6.6.1, with our own scripts for the search, the relaxations and the size correction", "known_error": "As it's run here, against 9 measured levels of interstitials (all in Si or Ge), this method was 0.23 eV off on average, or 20% of the gap (54% at worst), and mostly too high, where guessing mid-gap is 26% off. Any that it didn't find in the gap (2) count as at its edge. That missed our pass mark, since it lacked over a fifth of the levels. It gave no value for 1 more. As it's run here, against 31 measured levels of 4d and 5d metals on a site (21 in Si or Ge), this method was 0.17 eV off on average, or 13% of the gap (32% at worst), and mostly too high, where guessing mid-gap is 25% off. Any that it didn't find in the gap (6) count as at its edge. That passed our mark. It gave no value for 2 more. The tests of the method as it's run here weren't blind: the calculation, and our rules for which values count, were refined after results on those cases had been seen, though nothing was fitted to them."}, "values": {"host_band_gap_eV": 2.23, "stable_charges": [2, 1, 0], "transition_levels": [{"charges": "+2/+1", "above_valence_band_eV": 0.44, "below_conduction_band_eV": 1.8}, {"charges": "+1/0", "above_valence_band_eV": 0.92, "below_conduction_band_eV": 1.31}]}}}, "formation_energy_from_the_elements_in_mid_gap": {"about": "The guest comes from its element at 0 K, and any atom that it replaces returns to its own, so no compound limits their chemical potentials. The Fermi level is in the middle of HSE06's gap, and each method has its own lowest charge there. The elements have r²SCAN's structures and magnetic orders in each method, but for weak moments and moves worth under 0.05 eV, and any change that r²SCAN found in a larger supercell is added in each. Unless it's noted otherwise, the r²SCAN and rev-vdW-DF2 values are VASP's, shifted by our DFT code's difference from it on single points in r²SCAN. The HSE06 value comes from the same code and supercells as its levels, with no dispersion forces. The rev-vdW-DF2 value comes from single points in VASP on r²SCAN's structures and spins, at each charge within 0.5 eV of the lowest in r²SCAN. HSE06's and rev-vdW-DF2's formation energies haven't been checked against measurements. The charge in mid-gap is 0 in r²SCAN, 0 in HSE06, +1 in rev-vdW-DF2. HSE06's value rests on elemental Ru, and a hybrid is poorly suited to a metal with partly filled d bands.", "r²SCAN": {"program": "VASP, shifted towards our DFT code", "charge": 0, "energy_eV": 2.25}, "HSE06": {"program": "our DFT code", "charge": 0, "energy_eV": 1.78, "by_charge_with_fermi_level_at_valence_band_top_eV": {"+2": 0.33, "+1": 0.8, "0": 1.78}}, "rev-vdW-DF2": {"program": "VASP, shifted towards our DFT code", "charge": 1, "energy_eV": 2.43}, "agreement": {"on_the_sign": "they agree", "spread_eV": 0.65, "spread_as_percent_of_the_mean_size": 30}}, "explaining_quantities": {"about": "These are for the first supercell, and the charges that came out stable, except those whose energy is only an estimate. Each functional relaxes from the last one's structure, and stops once it's predicted to gain under 8 meV more (16 in r²SCAN, after its first step), so distances may be a few hundredths of an Å off its own minimum, or still the last one's. One k-point can split bonds that should be equal, by as much as 6% for a soft centre in a narrow gap, and so a splitting of that size doesn't show a real distortion. A guest's move off its site may be false too. Orbitals are Kohn–Sham ones at the supercell's one k-point, which misses the band edges, and count from that functional's own valence-band top with no correction for the cell's charge, so they aren't transition levels. The nearest atoms needn't all be bonded.", "host_band_edges_on_r²SCAN's_structure_with_the_mean_potentials_aligned": {"r²SCAN": {"valence_band_top_eV": 0.0, "conduction_band_bottom_eV": 1.81}, "HSE06": {"valence_band_top_eV": -0.24, "conduction_band_bottom_eV": 1.85}}, "host_static_permittivity_in_r²SCAN_principal_values": [10.2, 10.2, 10.2], "r²SCAN": {"moments_and_shares": "within VASP's atomic spheres", "by_charge": {"+2": {"nearest_atoms_Å": {"Al": [2.56, 2.57, 2.61, 2.61], "As": [2.79, 2.8, 2.8, 2.8, 2.8, 2.81]}, "largest_move_of_a_host_atom_Å": 0.14, "the_cell's_moment_μB": 0, "highest_filled_orbital": {"eV": -0.2, "percent_on_the_guest": 4}, "lowest_empty_orbital": {"eV": 0.91, "percent_on_the_guest": 66}}, "+1": {"nearest_atoms_Å": {"Al": [2.52, 2.53, 2.57, 2.57], "As": [2.76, 2.76, 2.78, 2.79, 2.94, 2.97]}, "largest_move_of_a_host_atom_Å": 0.13, "the_cell's_moment_μB": 1, "moment_on_the_guest_μB": 0.77, "highest_filled_orbital": {"eV": 0.54, "percent_on_the_guest": 63}, "lowest_empty_orbital": {"eV": 1.1, "percent_on_the_guest": 64}}, "0": {"nearest_atoms_Å": {"Al": [2.5, 2.51, 2.53, 2.53], "As": [2.85, 2.86, 2.86, 2.86, 2.86, 2.88]}, "largest_move_of_a_host_atom_Å": 0.06, "the_cell's_moment_μB": 2, "moment_on_the_guest_μB": 1.48, "highest_filled_orbital": {"eV": 0.87, "percent_on_the_guest": 64}, "lowest_empty_orbital": {"eV": 2.25, "percent_on_the_guest": 63}}}}, "HSE06": {"moments_and_shares": "Hirshfeld's and Voronoi's, in our DFT code", "by_charge": {"+2": {"nearest_atoms_Å": {"Al": [2.57, 2.58, 2.62, 2.63], "As": [2.77, 2.77, 2.78, 2.78, 2.78, 2.79]}, "largest_move_of_a_host_atom_Å": 0.15, "the_cell's_moment_μB": 0, "highest_filled_orbital": {"eV": -0.25, "percent_on_the_guest": 1}, "lowest_empty_orbital": {"eV": 1.41, "percent_on_the_guest": 44}}, "+1": {"nearest_atoms_Å": {"Al": [2.53, 2.54, 2.59, 2.58], "As": [2.75, 2.75, 2.76, 2.77, 2.93, 2.96]}, "largest_move_of_a_host_atom_Å": 0.14, "the_cell's_moment_μB": 1, "moment_on_the_guest_μB": 0.74, "highest_filled_orbital": {"eV": 0.31, "percent_on_the_guest": 36}, "lowest_empty_orbital": {"eV": 1.67, "percent_on_the_guest": 44}}, "0": {"nearest_atoms_Å": {"Al": [2.51, 2.51, 2.54, 2.54], "As": [2.84, 2.85, 2.85, 2.85, 2.85, 2.87]}, "largest_move_of_a_host_atom_Å": 0.07, "the_cell's_moment_μB": 2, "moment_on_the_guest_μB": 1.44, "highest_filled_orbital": {"eV": 0.67, "percent_on_the_guest": 38}, "lowest_empty_orbital": {"eV": 2.61, "percent_on_the_guest": 5}}}}, "DD-RSH-CAM": {"moments_and_shares": "Hirshfeld's and Voronoi's, in our DFT code", "by_charge": {"+2": {"nearest_atoms_Å": {"Al": [2.58, 2.59, 2.63, 2.63], "As": [2.76, 2.77, 2.77, 2.78, 2.78, 2.79]}, "largest_move_of_a_host_atom_Å": 0.15, "the_cell's_moment_μB": 0, "highest_filled_orbital": {"eV": -0.25, "percent_on_the_guest": 1}, "lowest_empty_orbital": {"eV": 1.71, "percent_on_the_guest": 44}}, "+1": {"nearest_atoms_Å": {"Al": [2.54, 2.54, 2.59, 2.59], "As": [2.75, 2.75, 2.77, 2.77, 2.93, 2.95]}, "largest_move_of_a_host_atom_Å": 0.14, "the_cell's_moment_μB": 1, "moment_on_the_guest_μB": 0.81, "highest_filled_orbital": {"eV": 0.07, "percent_on_the_guest": 29}, "lowest_empty_orbital": {"eV": 1.91, "percent_on_the_guest": 42}}, "0": {"nearest_atoms_Å": {"Al": [2.5, 2.51, 2.54, 2.53], "As": [2.84, 2.85, 2.85, 2.85, 2.86, 2.87]}, "largest_move_of_a_host_atom_Å": 0.07, "the_cell's_moment_μB": 2, "moment_on_the_guest_μB": 1.54, "highest_filled_orbital": {"eV": 0.39, "percent_on_the_guest": 30}, "lowest_empty_orbital": {"eV": 2.75, "percent_on_the_guest": 5}}}}}, "structure": {"host": {"relaxed_in": "r²SCAN", "relaxed_by": "our DFT code", "cell": {"a": 5.679}, "sites": [["Al", "4a", 0, 0, 0], ["As", "4c", 0.25, 0.25, 0.25]], "starting_structure": "a measured one from the Crystallography Open Database"}, "defect_in_r²SCAN": {"supercell_vectors_Å": [[-8.518, 0.0, 8.518], [0.0, 8.518, 8.518], [-8.518, 8.518, 0.0]], "the_16_nearest_atoms_from_the_guest_by_charge_Å": {"+2": [["Al", -1.48, 1.47, -1.48], ["Al", 1.49, 1.47, 1.49], ["Al", -1.5, -1.52, 1.5], ["Al", 1.5, -1.52, -1.5], ["As", 0.01, 2.79, 0.01], ["As", -2.8, -0.03, 0.03], ["As", 0.03, -0.03, -2.8], ["As", 2.8, -0.02, -0.02], ["As", -0.02, -0.02, 2.8], ["As", 0.0, -2.81, 0.0], ["Al", 1.45, 4.24, -1.44], ["Al", -1.44, 4.25, 1.45], ["Al", -4.25, 1.43, 1.46], ["Al", -4.25, -1.47, -1.43], ["Al", 1.46, 1.43, -4.25], ["Al", -1.44, -1.47, -4.25]], "+1": [["Al", -1.42, 1.52, -1.43], ["Al", 1.43, 1.52, 1.44], ["Al", 1.44, -1.57, -1.45], ["Al", -1.43, -1.57, 1.45], ["As", -2.76, -0.03, 0.03], ["As", 2.76, -0.03, -0.02], ["As", 0.02, -0.03, -2.78], ["As", -0.02, -0.03, 2.79], ["As", 0.0, 2.94, 0.0], ["As", 0.0, -2.97, 0.0], ["Al", -4.21, 1.41, 1.45], ["Al", 4.21, 1.41, -1.45], ["Al", -4.21, -1.45, -1.43], ["Al", 4.21, -1.45, 1.44], ["Al", 1.45, 1.41, -4.22], ["Al", -1.44, 1.41, 4.23]], "0": [["Al", -1.45, 1.44, -1.45], ["Al", 1.45, 1.44, 1.45], ["Al", -1.45, -1.47, 1.46], ["Al", 1.45, -1.47, -1.45], ["As", 0.0, 2.85, 0.0], ["As", -2.86, -0.01, 0.0], ["As", 2.86, -0.01, 0.0], ["As", 0.0, -0.01, -2.86], ["As", 0.0, -0.01, 2.86], ["As", 0.0, -2.88, 0.0], ["Al", 1.43, 4.25, -1.42], ["Al", -1.42, 4.25, 1.43], ["Al", -4.25, 1.41, 1.43], ["Al", 4.26, 1.41, -1.43], ["Al", 1.43, 1.41, -4.26], ["Al", -1.43, 1.41, 4.26]]}}}, "notes": {"on all the methods": ["Charges from +4 to −2 were calculated, in a supercell of 54 atoms whose images lie 12.0 Å apart. There, at one mean-value k-point, away from Γ, VASP relaxed 88 defect structures with PBEsol, and then, with r²SCAN, the best at each charge that the defect held. A relaxation stops, often at its first step in the second functional, once it is predicted to gain under 4 meV more in the first or 8 meV in the second (16 after its first step), and that gain is counted. One that runs out of steps may have up to 50 meV left. The size correction (after Kumagai and Oba) uses a static permittivity of 10.3. Of the structures in PBEsol, 52 began from random places, at charges of +2, +1, 0, −1 and −2. Where PBEsol left other forms near the best there, the lowest few were relaxed in r²SCAN too. Last, nine in PBEsol began from the best structure of a nearby charge. That stage found no clearly lower state that is counted.", "Only its likeliest places and some random ones were calculated, so a lower one may have been missed.", "A guest that takes a host atom's site, and leaves that atom between the others, can count as this defect too, but the search often misses such forms. The values aren't compared with those of the two as separate defects, which may cost less.", "Only the nearest neighbours are listed, so longer bonds may be left out.", "Every value leaves out spin–orbit coupling, which in r²SCAN narrows the host's gap by 0.09 eV (5%).", "The host was relaxed with its symmetry kept. On a coarser k-mesh that both codes took, VASP's gap with the supercell's PAW files differs from our DFT code's in HSE06 by +0.011 eV (+0.5%), and in DD-RSH-CAM by +0.055 eV (+2.5%). The conduction-band bottom is set by our DFT code's gap, so depths below it from VASP's cells would change by as much against VASP's own.", "DD-RSH-CAM's share of exact exchange comes from the electronic permittivity in r²SCAN, and wasn't made self-consistent. Fitted to the screening in the random-phase approximation on r²SCAN's bands, its inverse range is 1.19 Å⁻¹.", "The search can still miss a lower structure. In 91 settled defects of a random sample, twelve further random starting structures at each charge that they held lowered the least energy at some Fermi level by over 0.1 eV in 11, in r²SCAN's first supercell. The median of those falls was 0.4 eV (17% of the gap), and the largest 1.9 eV. Counting unstable charges too, 27 of 424 states fell by over 0.1 eV. This record's values include no such further random structures.", "To scale any error here, 0.1 eV is 4.8% of this crystal's gap in HSE06. The tests and other runs of ours that the methods' notes cite mostly used earlier builds of the programs."], "on r²SCAN": ["Aligned by the mean electrostatic potential, HSE06's valence-band top lies 0.24 eV below r²SCAN's, and its conduction-band bottom 0.05 eV above r²SCAN's, whose gap is 1.81 eV with the supercell's settings. Unless it is said below, a deep level stays put while those edges move, so its depth changes by that edge's shift.", "With r²SCAN, VASP also relaxed the states that are stable or nearly so in a larger supercell, of 128 atoms whose images lie 16.1 Å apart, and corrected them likewise. That changed their energies by −0.09 eV at +2, +0.01 eV at +1, 0.00 eV at 0, 0.00 eV at −1 and −0.15 eV at −2. The results include those changes, while the structures and the relaxation that follows a capture are the first cell's. Any other charge takes the change of the nearest one that was repeated. Counting from the valence-band top, the first cell alone gave (+2/+1) at 0.51 eV; (+1/0) at 1.04 eV.", "No negative state was found to be stable in the gap (though the crossing (0/−2) lies only 0.03 eV inside the conduction band).", "At a charge of +2, it has 4 Al at 2.56 to 2.61 Å and 6 As at 2.80 Å. At a charge of +1, with one unpaired electron and 84% of the atoms' spin on one Ru, it has 4 Al at 2.52 to 2.57 Å and 6 As at 2.76 to 2.97 Å. At a charge of 0, with two unpaired electrons and 86% of the atoms' spin on one Ru, it has 4 Al at 2.50 to 2.53 Å and 6 As at 2.86 Å.", "At a charge of −2 it or the atoms near it can rearrange, but the best such structure that was found misses being stable by 0.05 eV where it comes nearest: it has 4 As at 2.58 to 2.66 Å and 6 Al at 2.59 to 2.85 Å.", "From its element at 0 K, whatever else that would form, it costs 0.60 eV less.", "At a charge of +1 the defect can capture an electron from the conduction-band bottom, which frees 1.05 eV. The atoms then move, by 2.8 amu^½ Å in mass-weighted distance, and give 0.22 eV to phonons, so the emission peaks at 0.83 eV. Of that relaxation, 0.04 eV is the correction for the cell's size, mostly for the ions' polarisation beyond it. The motion and its forces are only those within the cell. By the forces that set off that motion, the phonons' mean energy is 32 meV, and so the Huang–Rhys factor is 7.0. That makes the band 0.20 eV wide at half its height in the cold, and 0.27 eV at 300 K. The two states' parabolas cross 0.76 eV up, which is the classical barrier to capture without light. Any error in HSE06's gap passes into these energies. Stiff modes rule the phonons' mean energy, so the Huang–Rhys factor is a lower bound. This isn't the light of a transition within Ru's own d or f shells, which wasn't calculated. In our tests of an earlier version of this method in GaN, emission peaks were 0.15 to 0.9 eV too low, or 4 to 26% of its gap.", "Where Ru has a partly filled d or f shell, its levels are less sure, since r²SCAN misplaces such a shell.", "With the Fermi level at the valence-band top, the formation energy is 4.03 eV at a charge of +4 and 2.97 eV at +3. By these runs those charges are never stable, and in a larger cell the defect may not keep them.", "The chemical potentials rest on energies at 0 K in r²SCAN, by our DFT code, of the elements, the host and any competing phases, each relaxed within its symmetry and searched for lower magnetic states in small cells. Those phases were picked from lists of known and predicted crystals by earlier calculations and learned potentials' estimates, so one may have been missed. Unmeasured cells that seem to be only the host with a little of the guest weren't counted."], "on HSE06": ["Our DFT code then relaxed the perfect cell and seven of the defect's structures in HSE06, on the same lattice. The perfect cell's atoms hardly moved. The valence-band top is the perfect cell's highest level, moved by HSE06's step from its k-point to the true top, and the gap of 2.1 eV is HSE06's by our DFT code.", "At each structure's end our DFT code searched for a lower electronic state, with the net spin free. The atoms were held in that search, so it can miss a state that is lower only once they have moved. At a charge of +4 it found a state 0.13 eV lower, with a net moment of 4.0 μB, which isn't counted, since a carrier is in a band or a wide orbital there, which gains too much by exchange with itself in so small a cell.", "With r²SCAN, VASP also relaxed the states that are stable or nearly so in a larger supercell, of 128 atoms whose images lie 16.1 Å apart, and corrected them likewise. That changed their energies by −0.09 eV at +2, +0.01 eV at +1, 0.00 eV at 0, 0.00 eV at −1 and −0.15 eV at −2. HSE06 wasn't run in that cell, and its energies at those charges are given the same changes. Any other charge takes the change of the nearest one that was repeated.", "As the Fermi level rises through the gap, the defect's charge goes from +2 to +1, then 0. (+2/+1) lies 0.47 eV above the valence-band top and 1.62 eV below the conduction-band bottom. (+1/0) lies 0.98 eV above the valence-band top and 1.11 eV below the conduction-band bottom. No negative state was found to be stable in the gap (though the crossing (0/−2) lies only 0.10 eV inside the conduction band).", "Counting from the valence-band top, the study from r²SCAN's energies, in the same gap, has (+2/+1) at 0.60 eV; (+1/0) at 1.04 eV.", "At a charge of +2, it has 4 Al at 2.57 to 2.63 Å and 6 As at 2.78 Å. At a charge of +1, with one unpaired electron and 71% of the atoms' spin on one Ru, it has 4 Al at 2.53 to 2.59 Å and 6 As at 2.75 to 2.96 Å. At a charge of 0, with two unpaired electrons and 72% of the atoms' spin on one Ru, it has 4 Al at 2.51 to 2.54 Å and 6 As at 2.84 to 2.87 Å.", "At a charge of −2 it can rearrange, but the best such structure that was found misses being stable by 0.20 eV where it comes nearest: it has 4 As at 2.57 to 2.66 Å and 6 Al at 2.58 to 2.85 Å.", "The defect's own relaxation in HSE06 gained 0.02 eV at +4, 0.02 eV at +3, 0.01 eV at +2, 0.01 eV at +1, 0.00 eV at 0, 0.01 eV at −1 and 0.01 eV at −2.", "At a charge of +1 the defect can capture an electron from the conduction-band bottom, which frees 1.11 eV. The atoms then move, by 2.8 amu^½ Å in mass-weighted distance, and give 0.24 eV to phonons, so the emission peaks at 0.87 eV. Of that relaxation, 0.04 eV is the correction for the cell's size, mostly for the ions' polarisation beyond it. The motion and its forces are only those within the cell. By the forces that set off that motion, the phonons' mean energy is 29 meV, and so the Huang–Rhys factor is 8.2. That makes the band 0.20 eV wide at half its height in the cold, and 0.28 eV at 300 K. The two states' parabolas cross 0.78 eV up, which is the classical barrier to capture without light. Any error in HSE06's gap passes into these energies. Stiff modes rule the phonons' mean energy, so the Huang–Rhys factor is a lower bound. This isn't the light of a transition within Ru's own d or f shells, which wasn't calculated. This hybrid's light, as it's calculated here, wasn't checked against measurement.", "Where Ru has a partly filled d or f shell, its levels are less sure, since its starting structures and spins come from semilocal functionals, and a hybrid too can misplace such a shell."], "on DD-RSH-CAM": ["Our DFT code then relaxed the perfect cell and seven of the defect's structures in DD-RSH-CAM, on the same lattice. The perfect cell's atoms hardly moved. The valence-band top is the perfect cell's highest level, moved by DD-RSH-CAM's step from its k-point to the true top, and the gap of 2.2 eV is DD-RSH-CAM's by our DFT code. DD-RSH-CAM's share of exact exchange falls from 100% at short range to 12% at long range, which is the inverse of the crystal's electronic permittivity, and is half way between at 0.4 Å.", "At each structure's end our DFT code searched for a lower electronic state, with the net spin free. The atoms were held in that search, so it can miss a state that is lower only once they have moved. At a charge of +4 it found a state 0.30 eV lower, with a net moment of 4.0 μB, which isn't counted, since a carrier is in a band or a wide orbital there, which gains too much by exchange with itself in so small a cell.", "With r²SCAN, VASP also relaxed the states that are stable or nearly so in a larger supercell, of 128 atoms whose images lie 16.1 Å apart, and corrected them likewise. That changed their energies by −0.09 eV at +2, +0.01 eV at +1, 0.00 eV at 0, 0.00 eV at −1 and −0.15 eV at −2. DD-RSH-CAM wasn't run in that cell, and its energies at those charges are given the same changes. Any other charge takes the change of the nearest one that was repeated.", "No negative state was found to be stable in the gap (though the crossing (0/−2) lies only 0.25 eV inside the conduction band).", "Counting from the valence-band top, the study from r²SCAN's energies, in HSE06's gap of 2.1 eV, has (+2/+1) at 0.60 eV; (+1/0) at 1.04 eV. That puts (+2/+1) 1.49 eV and (+1/0) 1.05 eV below HSE06's conduction-band bottom.", "At a charge of +2, it has 4 Al at 2.58 to 2.63 Å and 6 As at 2.76 to 2.79 Å. At a charge of +1, with one unpaired electron and 75% of the atoms' spin on one Ru, it has 4 Al at 2.54 to 2.59 Å and 6 As at 2.75 to 2.95 Å. At a charge of 0, with two unpaired electrons and 77% of the atoms' spin on one Ru, it has 4 Al at 2.50 to 2.54 Å and 6 As at 2.84 to 2.87 Å.", "At a charge of −2 it can rearrange, but the best such structure that was found misses being stable by 0.50 eV where it comes nearest: it has 4 As at 2.56 to 2.66 Å and 6 Al at 2.57 to 2.85 Å.", "The defect's own relaxation in DD-RSH-CAM gained 0.02 eV at +4, 0.03 eV at +3, 0.02 eV at +2, 0.01 eV at +1, 0.00 eV at 0, 0.01 eV at −1 and 0.01 eV at −2.", "Of that relaxation, 0.04 eV is the correction for the cell's size, mostly for the ions' polarisation beyond it. The motion and its forces are only those within the cell. By the forces that set off that motion, the phonons' mean energy is 29 meV, and so the Huang–Rhys factor is 8.7. That makes the band 0.20 eV wide at half its height in the cold, and 0.28 eV at 300 K. The two states' parabolas cross 1.1 eV up, which is the classical barrier to capture without light. Any error in DD-RSH-CAM's gap passes into these energies. Stiff modes rule the phonons' mean energy, so the Huang–Rhys factor is a lower bound. This isn't the light of a transition within Ru's own d or f shells, which wasn't calculated. This hybrid's light, as it's calculated here, wasn't checked against measurement.", "Where Ru has a partly filled d or f shell, its levels are less sure, since its starting structures and spins come from semilocal functionals, and a hybrid too can misplace such a shell."]}, "run_times": ["HSE06 single point, with a search for lower states, in our DFT code (54 atoms): 12 s on one H200.", "HSE06 relaxation, with a search for lower states, in our DFT code (54 atoms): 13 s on one H200.", "HSE06 band edges of the host in our DFT code (2 atoms): 5 s on 16 vCPUs (AMD EPYC).", "HSE06 relaxation, with a search for lower states, in our DFT code, 7 runs (55 atoms): 197 to 1,373 s each on 8 vCPUs (AMD EPYC, Intel Xeon).", "DD-RSH-CAM single point, with a search for lower states, in our DFT code (54 atoms): 23 s on one H200.", "DD-RSH-CAM relaxation, with a search for lower states, in our DFT code (54 atoms): 17 s on one H200.", "DD-RSH-CAM band edges of the host in our DFT code (2 atoms): 7 s on 16 vCPUs (AMD EPYC).", "DD-RSH-CAM relaxation, with a search for lower states, in our DFT code, 7 runs (55 atoms): 292 to 2,131 s each on 8 vCPUs (AMD EPYC, Intel Xeon).", "HSE06 single point, with a search for lower states, in our DFT code (55 atoms): 237 s on 8 vCPUs (AMD EPYC).", "DD-RSH-CAM single point, with a search for lower states, in our DFT code (55 atoms): 458 s on 8 vCPUs (Intel Xeon).", "HSE06 single point of a reference in our DFT code (2 atoms): 35 s on 8 vCPUs (AMD EPYC).", "r²SCAN single point, with a search for lower states, in our DFT code, 4 runs (54 to 55 atoms): 33 to 58 s each on 8 vCPUs (AMD EPYC).", "r²SCAN single point of a reference in our DFT code (2 atoms): 6 s on 8 vCPUs (AMD EPYC).", "G₀W₀ of the host in our DFT code (2 atoms): 91 s on 16 vCPUs (Intel Xeon).", "G₀W₀ of a doped supercell in our DFT code (55 atoms): 83 s on 16 vCPUs (Intel Xeon)."]}